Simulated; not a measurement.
{"formula": "TaNb6Pd", "space_group": "Pm-3", "property": "optical response and colour of a metal", "method": {"name": "r²SCAN", "program": "dft", "known_error": "In our tests on 21 metals, its reflectance near 633 nm missed the measured one by 4 percentage points in the median, but by 19 to 28 in copper, TiN and AuAl₂, and in an earlier test by 38 in VN."}, "notes": ["The spectrum is that of independent particles, without local fields or spin–orbit coupling. The free electrons' damping isn't calculated, but taken as 0.1 eV. The transitions between bands are smeared by 0.1 eV, and their lifetimes, which would smooth peaks and dips, are left out.", "A reflectance is a flat surface's at normal incidence, and the colour is that of its mirror reflection in daylight. They and ε are means over polarisations. The film is free-standing and has that mean ε, and the sunlight is AM1.5G. The sphere is far smaller than the wavelength, and a value for a range is a mean over photon energy.", "The lowest plasmon is taken as the first energy at which ε₁ rises through zero with an ε₂ under 2, or under 5 if that zero is sharp. The strongest peak of energy loss can lie far higher. Over 8 eV ε₁ often grazes zero, so the plasmon can be many eV wide, and another zero could have counted. Its energy hasn't been tested against measurement."], "values": {"unscreened_plasma_energy_of_free_electrons_eV": 3.41, "lowest_plasmon_eV": 10.41, "interband_onset_eV": null, "reflectance_percent": {"450 nm": 60, "550 nm": 66, "633 nm": 68, "650 nm": 68}, "permittivity_at_633_nm": {"ε1": -12, "ε2": 34}, "interband_ε2": {"0.5 eV": 148, "0.75 eV": 86, "1 eV": 78, "1.25 eV": 46, "1.5 eV": 36, "2 eV": 32, "3 eV": 16, "5 eV": 14}, "plasmonic_quality_−ε1/ε2_at_633_nm": 0.35, "colour_CIELAB": {"L*": 85, "a*": 1, "b*": 5, "C*": 5}, "sunlight_absorbed_by_an_opaque_piece_percent": 32, "daylight_through_a_10_nm_film_percent": 15, "absorption_of_a_small_sphere_in_water_um2_per_um3": {"400 to 700 nm": 12, "700 to 1350 nm": 3.1}, "mean_interband_ε2_from_800_to_2500_nm": 72}, "structure": {"cell": {"a": 5.229}, "sites": [["Ta", "1a", 0, 0, 0], ["Nb", "6f", 0.2498, 0, 0.5], ["Pd", "1b", 0.5, 0.5, 0.5]], "relaxed_in": "r²SCAN", "starting_structure": "a calculated one from the Alexandria database"}, "ground_state": {"method": "r²SCAN", "program": "dft", "energy_above_hull_meV_per_atom": 48, "magnetic_order": "none"}, "notes_on_the_results": {"notes": ["With the transitions between bands, the lowest plasmon lies at 10.41 eV, where the mean ε₁ rises through zero and ε₂, with the free electrons' part, is 2.0.", "Up to 8 eV, the mean ε₂ of the transitions between bands has a local peak of 15 at 5.1 eV. It is already over 1 at 0.3 eV, the lowest energy that is looked at, so no onset is given. A clear window, in which it stays under 1 just above the plasmon, is looked for only where the plasmon lies under 5 eV.", "The absorption of a small sphere of it in water has no strong, clear peak between 0.5 and 5 eV, but rises to 37 μm² per μm³ by 5 eV. The sphere's plasmon needs ε₁ near −3.5 and a small ε₂."]}, "run_times": {"this_property": ["r²SCAN single point with independent-particle optics (8 atoms, 432 k-points, 140 bands, k·p interpolation between the k-points): 99 s on 4 vCPUs (Intel Xeon)."]}}